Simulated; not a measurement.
{"formula": "Cd2Br3F", "space_group": "C2/m", "property": "Bader charges", "method": {"name": "r²SCAN+rVV10, with Bader's analysis of the density", "program": "our DFT code", "known_error": "In our tests on over 100 crystals, our DFT code's and VASP's mean charges of an element differed by 0.01 e in the median, and by about 0.3 e at most, in perchlorates, where our DFT code's match a calculation with all the electrons."}, "notes": ["Sites are numbered by element in the order of the structure's list, and are given only where an element's atoms differ by 0.05 e or more.", "A Bader charge is not an oxidation state: in a salt it's usually smaller, and in an alloy it also counts how the atoms share the space.", "Our own script averages the atoms' charges, and gives any maximum of the density on a bond between two like atoms of a non-metal or metalloid to those atoms.", "The remaining notes are on the crystal's structure and ground state.", "The gap of a halide in r²SCAN+rVV10 is typically 25 to 35% too narrow, by our tests."], "values": {"mean_charges_e": {"Cd": 1.18, "Br": -0.53, "F": -0.78}, "charges_of_unlike_sites_e": {"Cd1": 1.21, "Cd2": 1.14}, "mean_basin_volumes_Å3": {"Cd": 16.3, "Br": 35.1, "F": 15.3}}, "structure": {"cell": {"a": 17.014, "b": 3.879, "c": 12.653, "beta": 126.3}, "sites": [["Cd", "4i", 0.2174, 0, 0.0981], ["Cd", "4i", 0.2752, 0, 0.6484], ["Br", "4i", 0.0993, 0, 0.1776], ["Br", "4i", 0.3582, 0, 0.5138], ["Br", "4i", 0.3769, 0, 0.0997], ["F", "4i", 0.2272, 0, 0.7792]], "relaxed_in": "r²SCAN+rVV10", "starting_structure": "a calculated one from the Alexandria database"}, "ground_state": {"method": "r²SCAN+rVV10", "program": "our DFT code", "energy_above_hull_meV_per_atom": 49, "magnetic_order": "none"}, "notes_on_the_results": {"notes": ["The basins leave out 9% of the cell, where the density is under 0.001 electrons per bohr³."]}, "run_times": {"this_property": ["Our DFT code, r²SCAN+rVV10 single point with Bader charges (12 atoms, 120 k-points): 6 s on 16 vCPUs (AMD EPYC)."]}}